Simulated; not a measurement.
{"formula": "SrSbO2F", "space_group": "P2_1/m", "property": "Bader charges", "method": {"name": "r²SCAN, with Bader's analysis of the density", "program": "our DFT code", "known_error": "In our tests on over 100 crystals, our DFT code's and VASP's mean charges of an element differed by 0.01 e in the median, and by about 0.3 e at most, in perchlorates, where our DFT code's match a calculation with all the electrons."}, "notes": ["Sites are numbered by element in the order of the structure's list, and are given only where an element's atoms differ by 0.05 e or more.", "A Bader charge is not an oxidation state: in a salt it's usually smaller, and in an alloy it also counts how the atoms share the space.", "Our own script averages the atoms' charges, and gives any maximum of the density on a bond between two like atoms of a non-metal or metalloid to those atoms.", "The values leave out spin–orbit coupling.", "The remaining notes are on the crystal's structure and ground state.", "The gap in r²SCAN is typically 20 to 30% too narrow, by our tests."], "values": {"mean_charges_e": {"Sr": 1.68, "Sb": 1.89, "O": -1.35, "F": -0.87}, "charges_of_unlike_sites_e": {"O1": -1.37, "O2": -1.32}, "mean_basin_volumes_Å3": {"Sr": 17.4, "Sb": 25.6, "O": 15.8, "F": 18.7}}, "structure": {"cell": {"a": 6.42, "b": 4.056, "c": 7.772, "beta": 111.01}, "sites": [["Sr", "2e", 0.225, 0.25, 0.4557], ["Sb", "2e", 0.1766, 0.25, 0.9367], ["O", "2e", 0.0152, 0.25, 0.6752], ["O", "2e", 0.9462, 0.25, 0.0657], ["F", "2e", 0.5643, 0.25, 0.3882]], "relaxed_in": "r²SCAN", "starting_structure": "a calculated one from the Alexandria database"}, "ground_state": {"method": "r²SCAN", "program": "our DFT code", "energy_above_hull_meV_per_atom": 59, "magnetic_order": "none"}, "run_times": {"this_property": ["Our DFT code, r²SCAN single point with Bader charges (10 atoms, 200 k-points): 20 s on 4 vCPUs (AMD EPYC)."]}}